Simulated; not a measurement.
{"formula": "V3O5F", "space_group": "P-1", "property": "orbital make-up of the electronic states", "method": {"name": "r²SCAN+U (U = 1 eV on V), with Löwdin's projections of the states", "program": "our DFT code", "known_error": "In our tests on eleven compounds of Cr to Ni, VASP's U, which acts on other orbitals than our DFT code's, gave the d states 1 to 9 points more of the valence edge, in one made the lowest empty state another band's, and moved the d states' centre up by up to 0.4 eV and the anion's p down by up to 0.6 in the five where those were compared, while another choice of orbitals often changes a share by 10 to 60% of itself."}, "notes": ["Our DFT code projects the states on free atoms' orbitals, made orthogonal by Löwdin's method, and our own script averages over energy, so counts and shares are approximate.", "A shell's centre is the mean energy of the middle 80% of its filled states, over all its element's atoms, and its marks are the means around their 10% and 90% points. Its count includes its share of the bonds, so a formally empty shell has one too.", "What a shell has below the lowest energy that is counted, as in the 2s bands of N, O and F, is left out, so its count can be short.", "Energies are from the valence-band top, and states are counted down to −12 eV. A shell may have gaps between its marks, so its centre is a mean and needn't be a level. Weight in a distant band can pull a mark far out, and the centre too.", "The U lowers the filled states of the shell that it acts on and raises the empty ones, so these figures depend on its size.", "The shares of the highest filled and the lowest empty state are means over any states that are degenerate with them. Those within 0.3 eV can differ, since a flatter band nearby can outweigh that state.", "The rest of the states lies in shells that aren't named, such as most elements' outer s, or in no orbital, as between the atoms. Most metals' empty p shells aren't projected on, so their neighbours' counts and shares take in part of that weight.", "The remaining notes are on the crystal's structure and ground state.", "In our tests on oxides, the gap in r²SCAN with a U missed measured ones by 0.5 eV on average, and was about as often too wide as too narrow.", "r²SCAN+U can choose the wrong magnetic order, or give one to a crystal that really has none."], "caution": "The crystal's structure or ground state is in some doubt; see the notes after the results.", "structure": {"cell": {"a": 5.443, "b": 5.449, "c": 6.925, "alpha": 73.6, "beta": 73.73, "gamma": 73.56}, "sites": [["V", "1a", 0, 0, 0], ["V", "1b", 0, 0, 0.5], ["V", "2i", 0.2969, 0.3705, 0.1642], ["V", "2i", 0.3426, 0.3446, 0.6497], ["O", "2i", 0.03, 0.6384, 0.172], ["O", "2i", 0.1096, 0.1078, 0.1987], ["O", "2i", 0.2383, 0.2321, 0.4714], ["O", "2i", 0.3043, 0.6919, 0.501], ["O", "2i", 0.4296, 0.4247, 0.8739], ["F", "2i", 0.3718, 0.9595, 0.8264]], "relaxed_in": "r²SCAN+U (U = 1 eV on V)", "starting_structure": "a calculated one from the Materials Project"}, "values": {"filled_shells": {"V 3d": {"electrons_per_atom": 3.0, "centre_eV": -3.58, "lower_mark_eV": -6.7, "upper_mark_eV": -0.6}, "O 2p": {"electrons_per_atom": 4.9, "centre_eV": -4.52, "lower_mark_eV": -6.6, "upper_mark_eV": -2.6}, "F 2p": {"electrons_per_atom": 5.6, "centre_eV": -6.36, "lower_mark_eV": -7.6, "upper_mark_eV": -4.3}}, "shares_within_0.3_eV_of_the_valence_band_top_percent": {"V 3d": 79, "O 2p": 19, "F 2p": 1, "the rest": 1}, "shares_within_0.3_eV_of_the_conduction_band_bottom_percent": {"V 3d": 87, "O 2p": 11, "F 2p": 1, "the rest": 1}, "shares_of_the_highest_filled_state_percent": {"V 3d": 76, "O 2p": 22, "the rest": 1}, "shares_of_the_lowest_empty_state_percent": {"V 3d": 89, "O 2p": 9, "F 2p": 1, "the rest": 1}, "other_spins_edge_below_the_valence_band_top_eV": 1.92, "other_spins_edge_above_the_conduction_band_bottom_eV": 1.08, "top_and_bottom_have_opposite_spins": false}, "ground_state": {"method": "r²SCAN+U", "program": "our DFT code", "energy_above_hull_meV_per_atom": 11, "magnetic_order": "ferromagnetic"}, "notes_on_the_results": {"notes": ["The remaining notes are on the crystal's structure and ground state.", "The crystal lies 11 meV per atom above another structure of this formula, one from the Materials Project in space group Pmn2_1.", "The electrons with a U may settle in several states, and this is the lowest that a search found in this cell."]}, "run_times": {"this_property": ["Our DFT code, r²SCAN+U single point with density of states (18 atoms, 180 k-points, 1,089-point k-mesh for the density of states, spin-polarised): 3.1 min on 16 vCPUs (Intel Xeon)."]}}